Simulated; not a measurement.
{"formula": "NaAgSnBr6", "space_group": "P312", "property": "refractive index and optical absorption", "method": {"name": "r²SCAN+rVV10 by independent particles, moved to HSE06's gap, without excitons, local fields, phonons or spin–orbit coupling", "program": "dft", "known_error": "In our tests on 54 crystals with direct gaps over 1.2 eV, it missed the refractive index measured below the gap by 3% on average, while Abbe numbers were about a quarter too high, and absorption near the edge was often only half the measured."}, "notes": ["The onsets share the error of HSE06's gap. In our tests on 80 compounds of Cu or Ag, HSE06 missed the measured gap by 0.35 eV on average, and was usually too narrow.", "The remaining notes are on the crystal's structure and ground state.", "r²SCAN+rVV10 puts Cu's and Ag's filled d levels too high, so such a compound's gap is typically 1 to 2 eV too narrow, and can close."], "caution": "Some of these results are doubtful; see the notes after them.", "values": {"refractive_index_at_long_wavelengths": 1.96, "electronic_permittivity": 3.85, "refractive_index_at_589_nm": 2.06, "refractive_index_at_589_nm_by_polarisation": {"across c": 2.08, "along c": 2.03}, "birefringence_at_long_wavelengths": 0.034, "birefringence_at_589_nm": 0.053, "abbe_number": null, "onset_of_direct_absorption_at_1_per_μm_eV": 2.36, "onset_above_band_gap_eV": 0.59, "onset_of_direct_absorption_at_10_per_μm_eV": 4.14, "direct_absorption_at_589_nm_per_μm": 0.085, "efficiency_of_an_ideal_solar_cell_0.5_μm_thick_by_direct_absorption_percent": 9.6}, "structure": {"cell": {"a": 6.965, "c": 6.384}, "sites": [["Na", "1a", 0, 0, 0], ["Ag", "1d", "1/3", "2/3", 0.5], ["Sn", "1f", "2/3", "1/3", 0.5], ["Br", "6l", 0.3632, 0.0216, 0.7389]], "relaxed_in": "r²SCAN+rVV10", "starting_structure": "a calculated one from the Alexandria database"}, "ground_state": {"method": "r²SCAN+rVV10", "program": "dft", "energy_above_hull_meV_per_atom": 37, "magnetic_order": "none"}, "notes_on_the_results": {"notes": ["Every transition is moved up by 0.84 eV, which makes the least direct gap 2.06 eV, as in HSE06. The band gap in HSE06 is 1.78 eV, and without phonons nothing is absorbed between the two.", "The transition across r²SCAN+rVV10's least direct gap, at Γ, is forbidden or nearly so: its Kane energy 2|p|²/m is under 0.01 eV. The first transition at that point whose mean Kane energy is 1 eV or more lies 0.95 eV higher.", "Direct absorption that is under 1 per μm, but can still matter in a thick piece, begins at the least direct gap of 2.06 eV.", "Some polarisation reaches 1 per μm at 2.34 eV, and each has done so by 2.85 eV. But they don't all reach it at once until 3.02 eV. By axis, it is first reached at 2.34 eV across c and 2.84 eV along c.", "Up to 9 eV, the mean ε₂, smoothed by 0.1 eV, has 5 peaks, of which the lowest in energy and the most prominent are 0.27 at 2.5 eV, 1.6 at 4.4 eV, 5.8 at 6.5 eV and 6.6 at 7.9 eV.", "Light of 589 nm lies above the direct gap, so the index there is the real part of a complex one, which we haven't tested and which can change fast with the wavelength. The mean index rises by 0.0291 from 656 to 486 nm, for an Abbe number of 36.5, which doesn't count, since the crystal absorbs at or near those wavelengths.", "Sunlight (AM1.5G) offers 20.2 mA/cm² above the band gap of 1.78 eV, of which a film 500 nm thick on a mirror, with no reflection at its front, absorbs 7.2 by direct transitions. With only the radiative loss of a perfect absorber with that gap, a film's efficiency would be 9.6%.", "Spin–orbit coupling, which is left out, narrows the least direct gap by 0.06 eV, and may move the onsets by as much."]}, "run_times": {"this_property": ["HSE06 single point with band energies (9 atoms, 80 k-points, bands at 7 k-points): 62 s on 16 vCPUs (Intel Xeon).", "r²SCAN+rVV10 single point with independent-particle optics (9 atoms, 150 k-points, 90 bands, k·p interpolation between the k-points): 88 s on 4 vCPUs (Intel Xeon).", "r²SCAN+rVV10 single point with independent-particle optics (9 atoms, 150 k-points, 1 k-point for the optics, 15 empty bands): 35 s on 4 vCPUs (Intel Xeon).", "Together these used 25 vCPU-minutes."]}}